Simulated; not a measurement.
{"formula": "CaN", "space_group": "C2/m", "property": "electric field gradients and quadrupole couplings", "method": {"name": "r²SCAN", "program": "dft", "known_error": "In our tests on 74 crystals, none a known magnet or with a U, 83 quadrupole couplings lay typically 10% from the measured ones, but small ones can be far off, and in four salts with nearly degenerate d orbitals Fe's Mössbauer splittings were mostly 1.6 to 3 times too large."}, "notes": ["The gradients are for atoms at rest. Vzz is the tensor's principal value of largest size. A coupling is the size of eQVzz/h, for the isotope's tabulated quadrupole moment Q (Stone, IAEA, INDC(NDS)-0833, 2021). A site's number counts its element's sites in the structure's order.", "The gradients are those of the magnetic state, whose order, uneven filling of the orbitals or slight distortion can give a site a gradient or an asymmetry that the structure's symmetry forbids. Where it makes a site's atoms differ, the largest is given. An NQR line leaves out the hyperfine field of that order, which would split it.", "The remaining notes are on the crystal's structure and ground state.", "r²SCAN can choose the wrong magnetic order, or give one to a crystal that really has none."], "caution": "Some of these results are doubtful; see the notes after them.", "structure": {"cell": {"a": 12.659, "b": 3.552, "c": 6.264, "beta": 94.73}, "sites": [["Ca", "4i", 0.1455, 0, 0.4135], ["Ca", "4i", 0.3414, 0, 0.1143], ["N", "4i", 0.2589, 0, 0.7522], ["N", "4i", 0.4761, 0, 0.4093]], "relaxed_in": "r²SCAN", "starting_structure": "a guess, made by putting other elements into another crystal's structure, and relaxing or resizing it with learned potentials"}, "values": {"sites": {"Ca1": {"Vzz_1e21_V_per_m2": 2.33, "asymmetry": 0.05, "isotope": "43Ca", "quadrupole_coupling_size_MHz": 2.3, "highest_NQR_line_MHz": 0.492}, "Ca2": {"Vzz_1e21_V_per_m2": -4.0, "asymmetry": 0.98, "isotope": "43Ca", "quadrupole_coupling_size_MHz": 3.95, "highest_NQR_line_MHz": 0.759}, "N1": {"Vzz_1e21_V_per_m2": 1.7, "asymmetry": 0.02, "Vzz_axis": "at 64° to its shortest bond (to Ca)", "isotope": "14N", "quadrupole_coupling_size_MHz": 0.84, "highest_NQR_line_MHz": 0.635}, "N2": {"Vzz_1e21_V_per_m2": -0.96, "asymmetry": 0.06, "Vzz_axis": "at 30° to its shortest bond (to N)", "isotope": "14N", "quadrupole_coupling_size_MHz": 0.476, "highest_NQR_line_MHz": 0.364}}}, "ground_state": {"method": "r²SCAN", "program": "dft", "energy_above_hull_meV_per_atom": 0, "magnetic_order": "antiferromagnetic"}, "notes_on_the_results": {"notes": ["By Löwdin's projections, N1's p orbital along the axis of Vzz holds 1.42 electrons, and the two across it 1.46 each on average; N2's p orbital along the axis of Vzz holds 1.25 electrons, and the two across it 1.29 each on average. These counts move charge from anions to cations, so they compare only between sites with like neighbours, and to about 0.03 electron. In our tests an imbalance of under 0.2 electron followed the gradient poorly.", "Where the asymmetry is near 1, Vzz's sign and axis say little.", "The remaining notes are on the crystal's structure and ground state.", "Where a spin is spread over several atoms, as here, the gap in r²SCAN was typically about half of HSE06's in our tests."]}, "run_times": {"this_property": ["r²SCAN single point with electric field gradients (16 atoms, 144 k-points, spin-polarised): 17 s on 16 vCPUs (AMD EPYC).", "r²SCAN single point (16 atoms, 144 k-points, spin-polarised): 27 s on 16 vCPUs (AMD EPYC).", "Together these used 12 vCPU-minutes."]}}